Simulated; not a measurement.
{"formula": "Hf3V3N", "space_group": "Fd-3m", "property": "magnetic ground state among collinear orders", "method": {"name": "r²SCAN", "program": "dft", "known_error": "On metals of V to Ni other than oxides and halides in our tests, it told rightly whether a magnet has a net moment or is an antiferromagnet in 82 of 96, made strong magnets' net moments 14% too large on average, and gave moments to 13 of 22 that have no magnetic order. Its competing phases and elements may have used any of our builds. Put on one zero, their energies agreed within 0.13 meV per atom in nine of ten, but about one magnetic run in fifty ended in another state."}, "notes": ["The moments are spins alone, and a site's is that within a sphere whose radius is about 0.4 of its atom's shortest bond.", "A label such as V1 counts that element's sites, in the structure's order.", "The values with spin–orbit coupling rest on a further run, with no atom moved and the spins started along c. All the others leave it out.", "Moments that are too large can reverse the polarisation's sign, as they do in iron.", "In our tests r²SCAN made most magnetic metals' net moments too large, a few by over half. A weak moment can be several times too large, and even a large one may not be real."], "caution": "Some of these results are doubtful; see the notes after them.", "values": {"magnetic_order": "ferrimagnetic", "kind_of_order_is_decided_in_this_method": false, "net_moment_μB_per_formula_unit": 0.1, "magnetisation_T": 0.01, "site_moments_μB": {"Hf": -0.03, "V1": [1.48, 1.09], "V2": [0.57, -0.76]}, "spin_polarisation_at_fermi_level_percent": -28, "with_spin_orbit": {"sizes_of_spin_moments_μB": {"V": {"from": 0.63, "to": 1.47}}, "net_spin_moment_μB_per_formula_unit": 0.28}, "without_it_on_the_same_k_points": {"sizes_of_spin_moments_μB": {"V": {"from": 0.52, "to": 1.5}}, "net_spin_moment_μB_per_formula_unit": 0.02}, "list_of_orders": [{"order": "the ground state's order (spins opposed in 3/4 of the V1–V2 pairs at 2.57 Å and half of the V2–V2 pairs at 4.40 Å)", "energy_meV_per_magnetic_atom": -1.0}, {"order": "spins opposed in all of the V1–V2 pairs at 2.57 Å and none of the V2–V2 pairs at 4.40 Å with other moments on V", "energy_meV_per_magnetic_atom": -0.8}, {"order": "spins opposed in all of the V1–V2 pairs at 2.57 Å and none of the V2–V2 pairs at 4.40 Å", "energy_meV_per_magnetic_atom": 0}]}, "structure": {"origin_choice": 2, "cell": {"a": 12.041}, "sites": [["Hf", "48f", 0.4387, 0.125, 0.125], ["V", "16c", 0, 0, 0], ["V", "32e", 0.203, 0.203, 0.203], ["N", "16d", 0.5, 0.5, 0.5]], "relaxed_in": "r²SCAN", "starting_structure": "a calculated one from the Alexandria database"}, "ground_state": {"method": "r²SCAN", "program": "dft", "energy_above_hull_meV_per_atom": 4}, "notes_on_the_results": {"notes": ["Another order lies about as low in the rougher runs, and the net moment is small, so the kind of order isn't decided.", "By their coarse meshes of k-points, the list's energies can be several meV off.", "The polarisation is averaged over about 0.1 eV, and is negative since it favours the minority spin.", "Spins are opposed in 3/4 of the V1–V2 pairs at 2.57 Å and in half of the V2–V2 pairs at 2.66 Å.", "This is the lowest state found from 28 collinear starts. The list's distances and energies, per V, are from rougher runs with fewer k-points, on the structure relaxed from parallel spins. With the two compared states relaxed and with the full k-points, this state lies 0.5 meV per V below the state that parallel spins led to. Some spins of a parallel start turned over by themselves, so there is no relaxed parallel state to compare with. The list leaves out further states, from +4.6 up.", "In its magnetic order, a distortion strains the crystal by up to 0.5%, which is averaged out in the structure that is given."]}}